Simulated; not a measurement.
{"formula": "ZnMo2O7", "space_group": "P2_1", "property": "second-order optical susceptibility", "method": {"name": "r²SCAN perturbation theory to third order, for the electrons at low frequency with the ions held", "program": "The DFT code, with our own scripts for the figures over directions", "known_error": "In our tests on 17 crystals with gaps over 1.5 eV in r²SCAN, a main entry was typically 15% from the one measured with infrared light and at worst 3 times it, in NaNO₂, and small entries were far rougher."}, "notes": ["The response has local fields but no excitons, and keeps r²SCAN's own gap, which is about 3.8 eV on its k-mesh, though a mesh can miss the band edges.", "d is half of χ⁽²⁾, in Voigt's notation with x along a, y along b and z normal to both. Symmetry, and Kleinman's at low frequency, gives the entries that aren't listed, and all change sign in the inverted crystal.", "A powder's d is Kurtz and Perry's root mean square over orientations, which ignores phase matching. The largest d is a size, without its sign.", "Miller's ratio is the powder's d over the cube of the mean linear susceptibility.", "r²SCAN can make the gap of an oxide of Zn far too narrow and the electrons' response too large, as in our tests it made ZnO's d₃₃ three times what Zu et al. (arXiv:2304.14532) measured.", "The remaining notes are on the crystal's structure and ground state.", "In a wide-gap oxide of Ti, V, Nb, Ta, Mo or W, the gap in r²SCAN is typically 0 to 15% below the measured edge of absorption, by our tests."], "caution": "The crystal's structure or ground state is in some doubt; see the notes after the results.", "structure": {"cell": {"a": 5.303, "b": 8.843, "c": 7.757, "beta": 84.76}, "sites": [["Zn", "2a", 0.148, 0, 0.3988], ["Mo", "2a", 0.3249, 0.4749, 0.8893], ["Mo", "2a", 0.3853, 0.6155, 0.3385], ["O", "2a", 0.0248, 0.5058, 0.8195], ["O", "2a", 0.1965, 0.4894, 0.4658], ["O", "2a", 0.2543, 0.7882, 0.409], ["O", "2a", 0.3099, 0.0889, 0.5983], ["O", "2a", 0.4023, 0.2853, 0.8654], ["O", "2a", 0.3266, 0.5333, 0.1191], ["O", "2a", 0.4558, 0.0772, 0.244]], "relaxed_in": "r²SCAN", "starting_structure": "a calculated one from the Alexandria database"}, "values": {"powder_d_pm_per_V": 1.13, "largest_d_with_pump_and_harmonic_polarised_alike_pm_per_V": 2.34, "light_polarised_for_that_d": "along b", "d_pm_per_V": {"d22": 2.34, "d14": -0.67, "d23": -0.55, "d16": 0.04}, "refractive_indices_for_light_polarised": {"along b": 1.724, "at θ = 77° from z and φ = 180° from x": 1.751, "at θ = 13° from z and φ = 0° from x": 1.828}, "miller_ratio_pm_per_V": 0.118}, "ground_state": {"method": "r²SCAN", "program": "dft", "energy_above_hull_meV_per_atom": 52, "magnetic_order": "none"}, "notes_on_the_results": {"notes": ["The remaining notes are on the crystal's structure and ground state.", "The crystal's relaxation moved far from the starting structure."]}, "run_times": {"this_property": ["r²SCAN DFPT Raman tensors and χ⁽²⁾ with their ground state (20 atoms, 12 k-points, 36-point k-mesh for the density and further k-points of its own for the field's response): 1.7 min on 16 vCPUs (AMD EPYC)."]}}